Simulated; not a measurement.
{"formula": "SrPtSb", "space_group": "P-6m2", "property": "Mössbauer parameters", "of": {"nucleus": "121Sb"}, "method": {"name": "r²SCAN+rVV10", "program": "dft", "known_error": "In our tests its isomer shifts missed 16 measured ones by 0.5 mm/s on average, and its quadrupole couplings missed 83 measured ones of various elements, three of them Sb's, by 10% in the median."}, "notes": ["The parameters are for atoms at rest. Velocities are for the γ ray of 37.13 keV. The coupling is eQVzz, for the ground level's tabulated quadrupole moment Q of −543 mb (Stone, IAEA, INDC(NDS)-0833, 2021). A site's number counts its element's sites in the structure's order.", "The isomer shift is against InSb, from the density at the nucleus by a straight line that is fitted to the measured shifts of 16 sites. In our tests that line put InSb itself at +0.47 mm/s, and not at zero. How well it ranks similar crystals hasn't been tested.", "Spin–orbit coupling is left out, which can move the gradients at and beside Pt and Sb. In our tests it moved some heavy elements' by next to nothing, and Bi's in Bi₂Se₃ by over half.", "The remaining notes are on the crystal's structure and ground state.", "A crystal with this formula and space group has been made, but this one began from another, predicted structure, and needn't have the same arrangement of atoms."], "caution": "Some of these results are doubtful; see the notes after them.", "values": {"sites": {"Sb1": {"isomer_shift_mm_per_s": 1.8, "quadrupole_coupling_mm_per_s": 3.93, "Vzz_1e21_V_per_m2": -8.97, "asymmetry": 0, "Vzz_axis": "along c"}, "Sb2": {"isomer_shift_mm_per_s": 1.67, "quadrupole_coupling_mm_per_s": null}}, "mean_isomer_shift_mm_per_s": 1.72}, "structure": {"cell": {"a": 4.504, "c": 13.648}, "sites": [["Sr", "1a", 0, 0, 0], ["Sr", "2g", 0, 0, 0.3334], ["Pt", "1d", "1/3", "2/3", 0.5], ["Pt", "2i", "2/3", "1/3", 0.1689], ["Sb", "1f", "2/3", "1/3", 0.5], ["Sb", "2h", "1/3", "2/3", 0.1638]], "relaxed_in": "r²SCAN+rVV10", "starting_structure": "a calculated one from the Alexandria database"}, "ground_state": {"method": "r²SCAN+rVV10", "program": "dft", "energy_above_hull_meV_per_atom": 12, "magnetic_order": "none"}, "notes_on_the_results": {"notes": ["At Sb1, a coarser mesh of k-points changes the quadrupole coupling by 0.81 mm/s.", "At Sb2 the quadrupole coupling comes out as 2.11 mm/s in size. That isn't given as a value, since a coarser mesh of k-points changes it by 0.71 mm/s.", "By Löwdin's projections, Sb1's valence shell holds 1.48 s and 3.68 p electrons, of which the p orbital along the axis of Vzz holds 1.37 electrons, and the two across it 1.16 each on average. These counts move charge from anions to cations, so they compare only between sites with like neighbours, and to about 0.03 electron. In our tests such counts followed large changes of a gradient, but not always those of about 10%. In a few test crystals an s electron was worth about −19 mm/s of shift, and a p electron +1.", "The remaining notes are on the crystal's structure and ground state.", "The crystal lies 12 meV per atom above another structure of this formula, one from Alexandria in space group I4_1md."]}, "run_times": {"this_property": ["r²SCAN+rVV10 single point with electric field gradients, 2 runs (9 atoms): 11 s (980 k-points) and 25 s (1,944 k-points) on 16 vCPUs.", "r²SCAN+rVV10 single point (9 atoms, 484 k-points): 49 s on 4 vCPUs (Intel Xeon).", "Together these used 13 vCPU-minutes."]}}